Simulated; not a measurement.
{"formula": "Ba6O5Se", "space_group": "C2/m", "property": "band gap", "method": {"name": "HSE06, without phonons or spin–orbit coupling, but for the values that name the coupling", "program": "dft", "known_error": "In our tests on 150 semiconductors to which it gave 1 to 4 eV, HSE06 missed the measured gap by 0.3 eV on average, and was up to about 1 eV too narrow in ionic ones."}, "notes": ["Coordinates of k are in the reciprocal axes of the conventional cell."], "structure": {"cell": {"a": 7.066, "b": 12.195, "c": 7.042, "beta": 109.87}, "sites": [["Ba", "4i", 0.2431, 0, 0.792], ["Ba", "8j", 0.2172, 0.1843, 0.2508], ["O", "2a", 0, 0, 0], ["O", "4g", 0, 0.3364, 0], ["O", "4h", 0, 0.1754, 0.5], ["Se", "2d", 0, 0.5, 0.5]], "relaxed_in": "r²SCAN", "starting_structure": "a calculated one from the Alexandria database"}, "values": {"band_gap_eV": 3.24, "gap_type": "indirect", "valence_top_at": "zone-boundary point k = (0.5, 0.5, −0.5)", "conduction_bottom_at": "zone-boundary point k = (0, 1, 0)", "least_direct_gap_eV": 3.3, "least_direct_gap_at": "zone-boundary point k = (0.5, 0.5, −0.5)", "band_gap_with_spin_orbit_eV": 3.2}, "ground_state": {"method": "r²SCAN", "program": "dft", "energy_above_hull_meV_per_atom": 96, "band_gap_eV": 2.49, "magnetic_order": "none"}, "notes_on_the_results": {"notes": ["The gap with spin–orbit coupling is HSE06's, less the 0.04 eV that the coupling takes from the gap in r²SCAN on this structure."]}, "run_times": {"this_property": ["HSE06 single point with band energies (12 atoms, 36 k-points, bands at 5 k-points): 21 s on 16 vCPUs (AMD EPYC).", "r²SCAN+SOC single point with band energies (12 atoms, 36 k-points, with a search for the band edges over many further k-points): 17 s on 16 vCPUs (AMD EPYC).", "Together these used 10 vCPU-minutes.", "Of these, the runs added for a study of the band edges with spin–orbit coupling (methods run: r²SCAN+SOC) used 4.5 vCPU-minutes.", "A calculation may also rest on runs that weren't added for it."]}}